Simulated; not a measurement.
{"fragment": "Ti(CH3CH(CH3)O)3(NH3)", "formula": "TiC9H24NO3", "face": "TiN(100)", "about": "Part of a network of reactions for the thermal atomic layer deposition of TiN on itself. The slab was cut from the crystal at rev-vdW-DF2's lattice (a = 4.230 Å), and is 6.4 Å thick, with its lowest 50% of atoms held and N and Ti outermost. In rev-vdW-DF2 it had the lowest surface energy of 6 endings with the film's own formula, of 6 low-index faces that aren't polar, each in its smallest cell. In rev-vdW-DF2's tests of this slab with Cl, CO and an adatom, a finer k-mesh than the energies' moved an energy of adsorption by up to 0.03 eV (1.4%), a wider cell (where the site was the same) by 0.010 eV (0.5%), and more held layers by 0.12 eV (6.2%), where the percentages are of those energies' mean size. Its low work function can bring the program's warning of density in the vacuum, but 7.5 Å more vacuum moved the energies of NH₃, NH₂ and Br by under 0.001 eV (0.1% of their binding). Vibrations are taken on a rigid slab, so by the reduced mass the stretch of a bond to one of its N, other than H's, can be a quarter or more too low.", "method": "Plane-wave PAW DFT. rev-vdW-DF2 made the structures and vibrations, from starts that learned potentials proposed, and r²SCAN+rVV10, optB88-vdW and RPBE are single points on those structures. optB88-vdW is close kin to rev-vdW-DF2, so their agreement shows little, and RPBE has no dispersion, so it binds large fragments too weakly. A star marks what is adsorbed. Each fragment is alone in its cell on a clean face, where a film that grows is crowded and rough. Energies are electronic, with no zero-point energy unless they say so. The slab is Ti60N60, with its lowest 60 atoms held, in a cell of 1.34 nm² by 25 Å, with a dipole correction. Its k-mesh is 2×2 shifted for structures and 2×2 shifted for energies, which are extrapolated from a Gaussian smearing of 0.2 eV. Each energy had a search for lower electronic states. rev-vdW-DF2's also tested for a magnet, and the other methods have spin only where it found one. Free molecules and solids were relaxed in rev-vdW-DF2 too, in cells and meshes of their own, and each method has one cutoff for them and the slab. Atoms count as bonded within 1.22 times the sum of their covalent radii plus 0.1 Å, and hollows of different stacking aren't told apart. Wavenumbers are with the slab held still, so by the reduced mass the stretch of a bond to one of its atoms is too low, by up to about half where that atom is much the lighter.", "search": "The learned potential PET-MAD relaxed 112 starts, which were made by docking it at random sites. It then tried 96 changes to the lowest. Another learned potential relaxed 144 more starts. DFT relaxed 5 of the proposed structures.", "known_errors": ["Against 9 binding energies of H, O and small molecules on Ru, Rh and Ir, derived from measurements, the mean absolute error was 0.33 eV (29% of the mean size) in rev-vdW-DF2, 0.49 (43%) in r²SCAN+rVV10, 0.33 (29%) in optB88-vdW and 0.29 (25%) in RPBE. In rev-vdW-DF2, all of them were too strong. RPBE's error is mostly that of NH₃ and two alkanes, which it binds too weakly or not at all. In rev-vdW-DF2, 7 differences between them of over 0.2 eV (0.61 on average) were 25% off, and 100% had the right sign. So rev-vdW-DF2 missed our pass mark (0.2 eV and 25%, with differences under 50% off and 85% right in sign). Trends between faces are barely tested. No measured case had a halogen, a precursor or a large ligand, or was on Mo or a compound.", "In all 26 whole reactions that were checked against tabulated enthalpies (of metal halides, carbonyls and RuO₄), all four methods put the way from the gaseous precursor to the film too far uphill, by a mean 1.6 to 1.9 eV a molecule (47% to 57% of the mean size). Their spread doesn't show this error, and how it's shared among the steps is unknown.", "A random 75 early fragments were searched again, about three times as hard and from another seed. In rev-vdW-DF2 that found a state over 0.1 eV lower (3% of a mean formation energy) in 6 of them, by at most 0.8 eV. The larger ones among them had had about 50 to 65 starts on PET-MAD, where later ones have 112."], "first_starts_that_became_something_else_on_PET-MAD": {"Ti(CH3CH(CH3)O)3* + NH3*": 22}, "formation_energy_eV": {"reaction": "Ti(solid) + 9 CH4(g) + 3 H2O(g) + NH3(g) → Ti(CH3CH(CH3)O)3(NH3)* + 10.5 H2(g)", "rev-vdW-DF2": -0.19, "r²SCAN+rVV10": -0.08, "optB88-vdW": -0.9, "RPBE": 4.85, "range": "5.75 eV, 382% of their mean size (0.82 eV without RPBE)", "signs": "differ, but only by RPBE's"}, "in_rev-vdW-DF2": {"bonded": "Ti to 1 N and 4 Ti; O to 1 Ti (×3)", "bonds_to_the_slab_Å": {"Ti1–N(s)": [1.94], "Ti1–Ti(s)": [2.88, 2.93, 2.94, 3.12], "O12–Ti(s)": [2.11], "O23–Ti(s)": [2.16], "O34–Ti(s)": [2.12]}, "own_bonds_Å": {"C2–C6": 1.53, "C6–C8": 1.52, "Ti1–O12": 1.97, "C6–O12": 1.42, "C13–C17": 1.53, "C17–C19": 1.53, "Ti1–O23": 1.99, "C17–O23": 1.42, "C24–C28": 1.53, "C28–C30": 1.53, "Ti1–O34": 1.99, "C28–O34": 1.42, "Ti1–N35": 2.29}, "bader_charge_e": -0.28, "bader_charges_e": {"Ti1": 1.82, "C2": 0.0, "C6": 0.54, "C8": 0.01, "O12": -1.16, "C13": 0.02, "C17": 0.55, "C19": 0.01, "O23": -1.18, "C24": 0.01, "C28": 0.55, "C30": 0.02, "O34": -1.18, "N35": -1.1}, "work_function_eV": {"clean": 3.18, "with_it": 2.15}, "d_band_centre_of_the_bonded_atoms_when_clean_eV": 0.79, "largest_move_of_a_slab_atom_Å": 0.17, "wavenumbers_cm-1": "47 51 65 73 81 85 92 94 109 115 122 132 136 158 175 182 195 206 208 217 228 239 250 256 269 276 292 307 316 325 369 402 408 416 429 433 492 505 528 542 543 558 817 819 822 887 887 889 900 900 907 937 941 950 1090 1097 1103 1104 1107 1110 1143 1146 1147 1161 1293 1301 1303 1309 1321 1323 1325 1326 1331 1342 1342 1348 1408 1413 1419 1427 1430 1431 1436 1438 1441 1454 1458 1463 1575 1587 2804 2806 2834 2898 2908 2917 2926 2930 2934 2972 2976 2985 2989 2995 2998 3001 3005 3006 3017 3021 3026 3256 3348 3377", "poses_and_their_eV_above_it_on_the_structures_mesh": [["Ti to 1 N and 4 Ti; O to 1 Ti (×3)", 0.0], ["Ti to 1 N and 4 Ti; O to 1 Ti (×3)", 0.02], ["Ti to 1 N and 4 Ti; O to 1 Ti (×3)", 0.05]], "structure_Å": "Ti1 0.00 0.00 1.97; C2 1.50 -1.40 4.47; H3 0.40 -1.40 4.40; H4 1.84 -0.39 4.76; H5 1.78 -2.09 5.28; C6 2.15 -1.82 3.15; H7 1.84 -2.85 2.90; C8 3.67 -1.77 3.28; H9 4.02 -2.48 4.05; H10 4.14 -2.05 2.32; H11 4.01 -0.76 3.56; O12 1.72 -0.96 2.10; C13 -1.29 -3.68 3.40; H14 -1.51 -4.29 2.51; H15 -0.20 -3.67 3.56; H16 -1.77 -4.17 4.27; C17 -1.83 -2.27 3.21; H18 -1.64 -1.69 4.14; C19 -3.35 -2.29 2.99; H20 -3.62 -3.03 2.22; H21 -3.73 -1.30 2.69; H22 -3.86 -2.59 3.92; O23 -1.15 -1.61 2.15; C24 3.04 2.37 3.11; H25 3.51 2.67 4.07; H26 3.38 1.37 2.84; H27 3.38 3.09 2.35; C28 1.52 2.41 3.23; H29 1.23 1.85 4.14; C30 1.00 3.85 3.37; H31 -0.10 3.87 3.44; H32 1.41 4.33 4.27; H33 1.30 4.44 2.49; O34 0.90 1.77 2.12; N35 -1.74 1.15 2.92; H36 -1.68 2.12 2.58; H37 -1.69 1.19 3.95; H38 -2.67 0.80 2.68; Ti(s) -1.95 1.18 -0.15; Ti(s) 1.05 1.92 0.01; Ti(s) -1.19 -1.81 0.00; Ti(s) 1.81 -1.06 0.00; N(s) -0.08 0.06 0.04"}, "run_times": ["a search for a fragment's poses with the learned potential PET-MAD (158 atoms): 1,637 s on 16 vCPUs (AMD EPYC).", "relaxations with a learned potential, and not DFT (158 atoms): 40 s on one shared H100.", "rev-vdW-DF2 relaxation of a slab, 6 runs (120 to 158 atoms): 53 to 855 s each on 16 vCPUs (AMD EPYC, Intel Xeon).", "rev-vdW-DF2 single point on a slab, with a search for lower electronic states, 3 runs (120 to 158 atoms): 85 to 949 s each on 16 vCPUs (AMD EPYC, Intel Xeon).", "r²SCAN+rVV10 single point on a slab, with a search for lower electronic states, 2 runs (120 to 158 atoms): 297 to 334 s each on 16 vCPUs (Intel Xeon).", "optB88-vdW single point on a slab, with a search for lower electronic states, 2 runs (120 to 158 atoms): 63 to 91 s each on 16 vCPUs (AMD EPYC, Intel Xeon).", "RPBE single point on a slab, with a search for lower electronic states, 2 runs (120 to 158 atoms): 40 to 45 s each on 16 vCPUs (AMD EPYC, Intel Xeon).", "rev-vdW-DF2 force constants of an adsorbate by finite differences in the DFT code, 7 runs (158 atoms): 747 to 1,786 s each on 16 vCPUs (AMD EPYC, Intel Xeon)."]}